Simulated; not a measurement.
{"formula": "BaYCo4P4", "space_group": "P4/mmm", "property": "magnetic ground state among collinear orders", "method": {"name": "r²SCAN", "program": "dft", "known_error": "On metals of V to Ni other than oxides and halides in our tests, it told rightly whether a magnet has a net moment or is an antiferromagnet in 82 of 96, made strong magnets' net moments 14% too large on average, and gave moments to 13 of 22 that have no magnetic order. Its competing phases and elements may have used any of our builds. Put on one zero, their energies agreed within 0.13 meV per atom in nine of ten, but about one magnetic run in fifty ended in another state."}, "notes": ["The moments are spins alone, and a site's is that within a sphere whose radius is about 0.4 of its atom's shortest bond.", "Moments that are too large can reverse the polarisation's sign, as they do in iron.", "r²SCAN puts the magnetic metals Cr, Fe and Co too low in energy beside many of their compounds, so one that has been made can seem unstable, most of all where that element is among its competing phases.", "In our tests r²SCAN made most magnetic metals' net moments too large, a few by over half. A weak moment can be several times too large, and even a large one may not be real."], "caution": "Some of these results are doubtful; see the notes after them.", "structure": {"cell": {"a": 3.825, "c": 10.856}, "sites": [["Ba", "1a", 0, 0, 0], ["Y", "1d", 0.5, 0.5, 0.5], ["Co", "4i", 0, 0.5, 0.2841], ["P", "2g", 0, 0, 0.3842], ["P", "2h", 0.5, 0.5, 0.1809]], "relaxed_in": "r²SCAN", "starting_structure": "a calculated one, made by putting other elements into a structure from the Materials Project or the Crystallography Open Database and relaxing it with the learned potential PET-OMat"}, "values": {"magnetic_order": "ferromagnetic", "kind_of_order_is_decided_in_this_method": false, "net_moment_μB_per_formula_unit": 3.04, "magnetisation_T": 0.22, "site_moments_μB": {"Y": 0.05, "Co": 0.76}, "spin_polarisation_at_fermi_level_percent": -9, "list_of_orders": [{"order": "spins opposed in none of the Co–Co pairs at 2.71 Å, none at 4.69 Å and all at 6.17 Å", "energy_meV_per_magnetic_atom": -1.9}, {"order": "parallel spins", "energy_meV_per_magnetic_atom": 0}, {"order": "spins opposed in none of the Co–Co pairs at 2.71 Å, all at 4.69 Å and none at 6.17 Å", "energy_meV_per_magnetic_atom": 7.9}, {"order": "spins opposed in none of the Co–Co pairs at 2.71 Å, all at 4.69 Å and all at 6.17 Å", "energy_meV_per_magnetic_atom": 9.5}, {"order": "spins opposed in all of the Co–Co pairs at 2.71 Å, none at 4.69 Å and all at 6.17 Å (0.3 μB on Co)", "energy_meV_per_magnetic_atom": 116}]}, "ground_state": {"method": "r²SCAN", "program": "dft", "energy_above_hull_meV_per_atom": 15}, "notes_on_the_results": {"notes": ["By their coarse meshes of k-points, the list's energies can be several meV off.", "The polarisation is averaged over about 0.1 eV, and is negative since it favours the minority spin.", "The magnetic order is undecided, since the lowest states are too close to rank with confidence. One of them has opposed spins and no net moment, and the values are for another.", "No state is clearly lower than this one, of those found from 14 collinear starts. The list's distances and energies, per Co, are from rougher runs with fewer k-points, on the structure relaxed from parallel spins. With the two compared states relaxed and with the full k-points, the best other state lies 0.2 meV per Co lower. That is so slight that parallel spins are shown by convention. The list leaves out further states, from +53 up."]}}